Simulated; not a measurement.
{"formula": "K3Gd(PO4)2", "space_group": "P2_1/m", "property": "effective masses", "method": {"name": "r²SCAN without spin–orbit coupling or phonons, as the bare bands' conductivity masses, averaged over each edge's carriers at 300 K", "program": "The DFT code and BoltzTraP2 26.3.1", "known_error": "We have no test on magnets or on bands as narrow as its electrons' and holes', whose masses depend strongly on the functional, and whose real carriers often hop as small polarons."}, "notes": ["A carrier's mass is the harmonic mean over directions.", "The distance to the next band is the least at one k-point, among the states within 0.1 eV of the edge.", "A density-of-states mass is that of one band with both spins which would hold as many carriers.", "Spin–orbit coupling on its heavy atoms can change the masses markedly.", "The moments are held in their order, which a real crystal may have lost at 300 K. Another order, even of nearly the same energy, can halve or double a heavy mass.", "Values are capped at 50 mₑ. A heavier mass is only rough, and the interpolation's noise can make it far too light.", "Coordinates of k are in the reciprocal axes of the conventional cell.", "The remaining notes are on the crystal's structure and ground state.", "The gap in r²SCAN is typically 20 to 30% too narrow, by our tests.", "r²SCAN can choose the wrong magnetic order, or give one to a crystal that really has none."], "caution": "Some of these results are doubtful; see the notes after them.", "structure": {"cell": {"a": 7.394, "b": 5.634, "c": 9.44, "beta": 90.82}, "sites": [["K", "2e", 0.0059, 0.25, 0.1906], ["K", "2e", 0.299, 0.25, 0.918], ["K", "2e", 0.8642, 0.25, 0.5908], ["Gd", "2e", 0.5064, 0.25, 0.2904], ["P", "2e", 0.3104, 0.25, 0.5734], ["P", "2e", 0.7321, 0.25, 0.9116], ["O", "2e", 0.2164, 0.25, 0.4258], ["O", "2e", 0.515, 0.25, 0.546], ["O", "2e", 0.6744, 0.25, 0.0684], ["O", "2e", 0.9374, 0.25, 0.8984], ["O", "4f", 0.2562, 0.0264, 0.6578], ["O", "4f", 0.3471, 0.5266, 0.1627]], "relaxed_in": "r²SCAN", "starting_structure": "a measured one from the Crystallography Open Database"}, "values": {"electron_mass_mₑ": "over 50", "electron_masses_by_direction_mₑ": {"along b": "over 50", "along c": "over 50", "normal to the bc plane": "over 50"}, "electron_density_of_states_mass_mₑ": 33, "effective_density_of_conduction_states_at_300_K_per_cm3": 4.7e+21, "conduction_bottom_at": "zone-boundary point k = (0.5, 0, 0)", "distance_to_the_next_conduction_band_of_its_spin_eV": 0.0, "distance_to_the_conduction_bottom_of_the_other_spin_eV": 1.18, "hole_mass_mₑ": 11, "hole_masses_by_direction_mₑ": {"at 3° from a": 7.5, "along b": 10, "at 3° from the normal to the ab plane": 20}, "hole_density_of_states_mass_mₑ": 14, "effective_density_of_valence_states_at_300_K_per_cm3": 1.3e+21, "valence_top_at": "near k = (0, 0.44, 0.5)", "distance_to_the_next_valence_band_of_its_spin_eV": 0.0, "distance_to_the_valence_top_of_the_other_spin_eV": 0.02}, "ground_state": {"method": "r²SCAN", "program": "dft", "energy_above_hull_meV_per_atom": 0, "magnetic_order": "ferromagnetic", "kind_of_order_is_decided_in_this_method": false}, "notes_on_the_results": {"notes": ["Electrons, whose edge lies at the zone-boundary point k = (0.5, 0, 0): 240 mₑ along b, 2300 along c and 9300 normal to the bc plane, with a harmonic mean of 630. Their density-of-states mass, that of one band with both spins which would hold as many carriers as all their valleys do, is 32.7 mₑ. At the edge's own wavevector, the next band of its spin lies 0.01 eV higher. Among the states within 0.1 eV of the edge, that vertical distance falls to zero. The other spin's edge lies about 1.18 eV higher.", "HSE06 puts the conduction bottom at Γ, so the electrons' masses may differ from these.", "The conduction bottom is probably gadolinium's empty 4f level, as it chiefly was in 161 of the 162 similar crystals with such heavy electrons whose edges we analysed. The electrons' masses then depend strongly on where that level falls, and in one repeat a second code's was nearly three times as heavy.", "The remaining notes are on the crystal's structure and ground state.", "The magnetic order is undecided, since the lowest states are too close to rank with confidence."]}, "run_times": {"this_property": ["r²SCAN single point with band energies, 6 runs (28 atoms, 96 k-points, spin-polarised): from 27 s (bands at 23 k-points) to 1.7 min (bands at 320 k-points) on 16 vCPUs (AMD EPYC), summing to 6.0 min.", "BoltzTraP2, band interpolation and Boltzmann transport (28 atoms, 27 bands, 323 irreducible k-points): 13 s on 4 vCPUs (AMD EPYC).", "Together these used 97 vCPU-minutes."]}}